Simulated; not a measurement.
{"formula": "CrMoO3", "space_group": "R-3", "property": "lattice thermal conductivity", "of": {"temperature_K": 600}, "method": {"name": "the phonons' Boltzmann equation with three-phonon, four-phonon and isotope scattering but none by spins, and wave-like tunnelling between branches, on forces from r²SCAN+U", "program": "Our DFT code, phono3py 4.13 and FourPhonon 1.3, with our own scripts for the force constants", "known_error": "In our test of r²SCAN near 300 K on 44 crystals that are bonded in three dimensions, it lay typically 13% above single crystals' measured values and 50% above polycrystals', and one in ten was off by a factor of 2. None of those was a metal or a magnet, or held hydrogen."}, "notes": ["Cr and Mo are ordered here on sites with like surroundings, over which a real sample may mix them at random. The conductivity is the ordered model's. Scattering by disorder is left out, so the disordered alloy's may be several times lower, above all where it mixes unlike masses.", "The conductivity is a mean over directions, for the perfect lattice as it is at 0 K, whether or not that survives to this temperature.", "The force constants were fitted to the forces in 142 randomly displaced supercells, with Born charges found by perturbation theory in our DFT code with PBEsol+U, on the crystal as relaxed in that, with a U of 2.8 eV on Cr and 4.38 eV on Mo.", "The forces are those of the antiferromagnetic state that was calculated, at 0 K. Heat that the spins carry is left out, and so is their scattering of phonons. That scattering would lower the lattice's part, above all where the spins are disordered. In our test at 300 K, MnF₂, MnO and MnTe, and NiO and Fe₂O₃ with a U, came out at 0.7 to 1.4 times their measured conductivities, but Cr₂O₃ at 3.4 times.", "The strongest bonds set the cubic forces' share, which says little of a loosely held atom.", "The carriers' medians are weighted by the heat that each mode carries, and that of the free path needn't be the product of the other two. These medians follow whichever modes still carry the heat, so more scattering can raise them.", "Branches are counted from the lowest at each wavevector.", "The phonons' mesh has 1,089 wavevectors, and a listed mode's share of the heat is that of all its equivalent wavevectors together. The modes nearest Γ also stand for the longer waves that the mesh misses, so their shares, and those of the lowest frequencies, depend on the mesh.", "Tunnelling between branches is in the conductivity, and is left out of the shares of the heat and of the medians.", "The heat capacity and the diffusivity too are the vibrations' alone.", "Wavevectors q are in the reciprocal axes of the conventional cell.", "The remaining notes are on the crystal's structure and ground state.", "In r²SCAN+U, our DFT code puts Mo₂O₃, of which our lists have no measured sample, 0.2 eV per Mo below a mixture of Mo and MoO₂, with the metal at its fitted energy. VASP, whose U acts on other orbitals, puts it 0.1 eV above. So the energy of a reaction in which trivalent Mo changes its valence is unsure by a few tenths of an eV per Mo, which can bear on the energy above the hull.", "The gap in r²SCAN+U may be too narrow, but a U on Mo or W can also open a gap in a crystal that is really a metal.", "r²SCAN+U can choose the wrong magnetic order, or give one to a crystal that really has none."], "caution": "The crystal's structure or ground state is in some doubt; see the notes after the results.", "structure": {"cell": {"a": 5.094, "c": 14.424}, "sites": [["Cr", "6c", 0, 0, 0.1552], ["Mo", "6c", 0, 0, 0.3468], ["O", "18f", 0.0118, 0.3138, 0.7553]], "relaxed_in": "r²SCAN+U (U = 1 eV on Cr and 2.7 eV on Mo)", "starting_structure": "a calculated one from the Open Quantum Materials Database"}, "values": {"conductivity_W_per_m_K": 15, "conductivity_by_axis_W_per_m_K": {"a": 14, "b": 14, "c": 17}, "isotopically_pure_conductivity_W_per_m_K": 15, "conductivity_in_100_nm_grains_W_per_m_K": 8.5, "conductivity_by_axis_within_one_100_nm_grain_W_per_m_K": {"a": 8.0, "b": 8.0, "c": 9.6}, "frequency_below_which_heat_is_carried_in_100_nm_grains_cm-1": {"50%": 109, "90%": 244}, "percent_of_heat_by_the_lowest_three_branches_in_100_nm_grains": 81, "lattice_thermal_diffusivity_mm2_per_s": 4.1, "isochoric_heat_capacity_MJ_per_m3_K": 3.52, "heat_carriers": {"median_free_path_nm": 53, "median_speed_km_per_s": 3.8, "median_lifetime_ps": 12, "percent_of_heat_capacity_that_carries_half_the_heat": 0.76}, "frequency_below_which_heat_is_carried_cm-1": {"50%": 80, "90%": 184}, "percent_of_heat_by_frequency_cm-1": {"0 to 50": 27, "50 to 100": 35, "100 to 150": 23, "150 to 200": 7, "200 to 250": 3, "250 to 300": 2, "over 300": 4}, "percent_of_heat_by_branch": {"1": 40, "2": 24, "3": 25, "4": 2, "5": 1, "6": 1, "7 to 30": 8}, "modes_that_carry_the_most_heat": [{"branch": 3, "at": "q = (1/11, 0, 0)", "equivalent_wavevectors": 6, "frequency_cm-1": 48, "speed_km_per_s": 7.2, "lifetime_ps": 50, "percent_of_heat": 6.3}, {"branch": 1, "at": "q = (1/11, 0, 0)", "equivalent_wavevectors": 6, "frequency_cm-1": 24, "speed_km_per_s": 3.8, "lifetime_ps": 100, "percent_of_heat": 3.7}, {"branch": 3, "at": "q = (0, 0, 1/3)", "equivalent_wavevectors": 2, "frequency_cm-1": 56, "speed_km_per_s": 7.2, "lifetime_ps": 62, "percent_of_heat": 3.4}, {"branch": 2, "at": "q = (1/11, 0, 0)", "equivalent_wavevectors": 6, "frequency_cm-1": 33, "speed_km_per_s": 5.1, "lifetime_ps": 47, "percent_of_heat": 3.0}, {"branch": 1, "at": "q = (1/11, 0, 1/3)", "equivalent_wavevectors": 6, "frequency_cm-1": 33, "speed_km_per_s": 3.2, "lifetime_ps": 120, "percent_of_heat": 2.9}, {"branch": 1, "at": "q = (0, 1/11, 1/3)", "equivalent_wavevectors": 6, "frequency_cm-1": 34, "speed_km_per_s": 3.7, "lifetime_ps": 89, "percent_of_heat": 2.9}, {"branch": 2, "at": "q = (0, 1/11, 1/3)", "equivalent_wavevectors": 6, "frequency_cm-1": 39, "speed_km_per_s": 4.5, "lifetime_ps": 45, "percent_of_heat": 2.2}, {"branch": 1, "at": "q = (1/11, 1/11, 0)", "equivalent_wavevectors": 6, "frequency_cm-1": 40, "speed_km_per_s": 3.5, "lifetime_ps": 74, "percent_of_heat": 1.8}], "heat_capacity_weighted_anharmonic_linewidth_percent_of_frequency": 1.5, "cubic_forces_at_classical_thermal_displacements_percent_of_harmonic": 21, "four_phonon_percent_of_heat_carrying_phonons_scattering": 4, "tunnelling_percent_of_conductivity": 2}, "ground_state": {"method": "r²SCAN+U", "program": "our DFT code", "energy_above_hull_meV_per_atom": 2, "magnetic_order": "antiferromagnetic"}, "notes_on_the_results": {"notes": ["The conductivity would be 4% higher without four-phonon scattering, and unchanged in the relaxation-time approximation.", "Our own correction for the longest sound waves, which phono3py's mesh samples poorly, gives 13% of the conductivity.", "The grains' walls are taken to scatter every phonon. The conductivity in grains includes 0.30 W/(m K) of tunnelling, which was calculated again with the walls' scattering added to the modes' widths. The values by axis within one grain include tunnelling.", "By the fitted force constants, the lowest optical mode at Γ is 205 cm⁻¹, moving the atoms mostly along c, with 92% of its kinetic energy on Mo; and the lowest mode of the waves that double the cell, at q = (0, 1/2, 1), is 111 cm⁻¹, with 57% of its kinetic energy on Mo, 22% on Cr and 21% on O. A mode can be low because its atoms are heavy, so these shares needn't show which atom is held most loosely.", "A separate calculation of its harmonic spectrum, by frozen waves, found no imaginary mode at its own wavevectors.", "The remaining notes are on the crystal's structure and ground state.", "A U works against bonds between atoms of Mo or W, and favours moments in their place. In this crystal, atoms of Mo or W have moments, and their polyhedra share edges or faces. Not all such neighbours really bond. But if these do, their moments, their couplings and the gap may be false, and a form with shorter bonds may be more stable. An oxide may also seem much more stable than it is: of 36 with such moments, the U lowered the energy above the hull in 28, and by over 100 meV per atom in 11."]}, "run_times": {"this_property": ["Drawing of randomly displaced supercells: 2 s on 4 vCPUs (AMD EPYC).", "Our DFT code, r²SCAN+U single point, 118 runs (spin-polarised): from 8 s (30 atoms, 18 k-points) to 27 s (50 atoms, 12 k-points) on 16 vCPUs (AMD EPYC), summing to 31 min.", "Our DFT code, r²SCAN+U single point, 28 runs (30 atoms, spin-polarised): from 19 s (9 k-points) to 29 s (12 k-points) on 4 vCPUs (AMD EPYC), summing to 11 min.", "Our DFT code, PBEsol+U single point, 2 runs (10 atoms, spin-polarised): 8 s (98 k-points) and 22 s (432 k-points) on 4 vCPUs (AMD EPYC).", "Our DFT code, PBEsol+U relaxation (10 atoms, 98 k-points, spin-polarised, 6 steps): 16 s on 4 vCPUs (AMD EPYC).", "Our DFT code, PBEsol+U single point with band energies (10 atoms, 432 k-points, bands at 92 k-points, spin-polarised): 13 s on 16 vCPUs (AMD EPYC).", "Our DFT code, PBEsol+U single point with band energies, 2 runs (10 atoms, 432 k-points, spin-polarised): 24 s (bands at 23 k-points) and 24 s (bands at 30 k-points) on 4 vCPUs (AMD EPYC).", "Our DFT code, PBEsol+U DFPT permittivity and Born charges with their ground state (10 atoms, 162 k-points, further k-points of its own for the field's response, spin-polarised): 20 s on 16 vCPUs (AMD EPYC).", "phono3py and FourPhonon, phonon Boltzmann transport with three-phonon scattering and randomly sampled four-phonon processes, after a fit of force constants to given forces (10 atoms, 1,089 three-phonon q-points): 5.0 min on 16 vCPUs (AMD EPYC).", "Together these used 10 vCPU-hours."]}}